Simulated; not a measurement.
{"formula": "TmPaN2Se", "space_group": "I4mm", "property": "relaxed structure and formation energy", "method": {"name": "r²SCAN", "program": "Our DFT code, and our DFT code for spin–orbit coupling", "known_error": "On compounds of Pa to Cm in our tests, with or without rVV10, it missed over 50 measured formation enthalpies by 0.07 to 0.08 eV per atom and 147 volumes by 2.2% on average. Its competing phases and elements may have used any of our builds. Put on one zero, their energies agreed within 0.13 meV per atom in nine of ten, but about one magnetic run in fifty ended in another state."}, "notes": ["A learned potential took the relaxation's first steps, and DFT finished it. No distortion of lower symmetry was looked for, except any that an order of spins or orbitals brings, so the crystal may be unstable against one.", "The values with spin–orbit coupling rest on a further run, with no atom moved. All the others leave it out. With Pa to Cm we haven't tested the coupling's effect on the formation energy against measurement, and it can differ much between functionals and between programs.", "The hull is built from a list of measured and predicted phases of these elements, in the same method. Most of those were relaxed by a learned potential and then loosely by DFT, which in a few left the potential's cell as it was.", "Our list of phases has no other structure of this formula, so none was compared.", "Few compounds of Pa have been made, so a missing competing phase is likelier than usual.", "Tm is calculated as trivalent, with its 4f electrons held in the core, so their moment and levels are left out. Its PAW file is pslibrary's, regenerated with an added f projector that was set by agreement with VASP.", "Protactinium has no stable isotope, so this crystal is radioactive.", "The gap in r²SCAN is typically 20 to 30% too narrow, by our tests.", "With spin–orbit coupling a gap in r²SCAN is usually too narrow, so it needn't be nearer the real one than the gap without."], "structure": {"cell": {"a": 3.866, "c": 12.031}, "sites": [["Tm", "2a", 0, 0, 0], ["Pa", "2a", 0, 0, 0.3222], ["N", "4b", 0, 0.5, 0.4045], ["Se", "2a", 0, 0, 0.6588]], "relaxed_in": "r²SCAN", "before_relaxation": {"source": "a calculated one from the Alexandria database", "space_group": "I4mm", "cell": {"a": 3.884, "c": 12.084}, "sites": [["Tm", "2a", 0, 0, 0], ["Pa", "2a", 0, 0, 0.322], ["N", "4b", 0, 0.5, 0.4046], ["Se", "2a", 0, 0, 0.6607]]}}, "values": {"formation_energy_eV_per_atom": -2.059, "energy_above_hull_meV_per_atom": 1, "band_gap_eV": 1.9, "gap_is_direct": false, "least_direct_gap_eV": 2.09, "density_g_per_cm3": 9.36, "volume_Å3_per_atom": 17.98, "magnetic_order_without_4f_moments": "none", "formation_energy_with_spin_orbit_eV_per_atom": -2.072, "band_gap_with_spin_orbit_eV": 1.69, "least_direct_gap_with_spin_orbit_eV": 1.84, "dimensions_of_bonding": 3, "is_polar": true, "nearest_neighbours_Å": {"Pa–N": 2.17, "Tm–N": 2.25, "Tm–Se": 3.34}, "neighbours": {"Tm": "4 N at 2.25 Å and 4 Se at 3.34 Å [TmN₄Se₄ square antiprism]", "Pa": "4 N at 2.17 Å and 4 Se at 3.37 Å [PaN₄Se₄ square antiprism; 1 more Se at 4.05 Å]", "N": "2 Pa at 2.17 Å and 2 Tm at 2.25 Å", "Se": "4 Tm at 3.34 Å and 4 Pa at 3.37 Å"}, "shortest_distances_of_other_pairs_Å": {"Tm–Pa": 3.47, "Tm–Tm": 3.87, "Pa–Pa": 3.87}, "lowest_mixture_of_other_formulas": [{"formula": "PaNSe", "space_group": "P4/nmm", "share_of_atoms": 0.6, "formation_energy_eV_per_atom": -2.018, "structure_is_from": "Alexandria"}, {"formula": "TmN", "space_group": "Fm-3m", "share_of_atoms": 0.4, "formation_energy_eV_per_atom": -2.124, "structure_is_from": "the Materials Project"}], "energy_above_that_mixture_meV_per_atom": 1}, "notes_on_the_results": {"notes": ["Through its 4 N and 4 Se, Tm shares faces with 4 Tm and 1 Pa, edges with 8 Pa, and corners with 4 Tm and 4 Pa. Through its 4 N and 4 Se, Pa shares faces with 1 Tm and 4 Pa, edges with 8 Tm, and corners with 4 Tm and 4 Pa.", "The formation energy is relative to hcp Tm (with weak ferromagnetic 5d moments in r²SCAN; another order or stacking of that metal may lie slightly lower), tetragonal Pa, N₂ molecules and trigonal Se.", "Formation energies here have false steps from one lanthanide to the next. The energy above the hull mostly cancels these steps. These calculations overstate the lanthanides' contraction. In our r²SCAN tests against measured cells, insulators' volumes were typically 2% too large with Pr or Nd and 1 to 2% too small with Dy to Tm, against 0.5% too large with Y, La or Lu. Tm's empty 4f level may really lie below the conduction band, and narrow the gap.", "No moments survive from a start with parallel spins.", "The band gap is indirect, from Γ to the zone-boundary point k = (0, 0, 1). The least direct gap lies at Γ. Here k is in the reciprocal axes of the conventional cell.", "The earlier builds can't add it with PAW files that hold 4f electrons in the core. The two runs' gaps are 1.70 eV with the coupling and 1.90 eV without it, and the gap that is given adds that change to the ground state's own."]}, "run_times": {"relaxation_and_ground_state": ["The learned potential PET-OMat, first guess at the structure, which DFT may not use (5 atoms): 10 s on 4 vCPUs (AMD EPYC).", "Our DFT code, r²SCAN single point, 2 runs (5 atoms): 10 s (100 k-points, spin-polarised) and 10 s (400 k-points) on 4 vCPUs (Intel Xeon).", "Our DFT code, r²SCAN relaxation (5 atoms, 100 k-points, 6 steps): 17 s on 4 vCPUs (Intel Xeon).", "Our DFT code, r²SCAN single point with band energies, 4 runs (5 atoms, 100 k-points): from 7 s (bands at 11 k-points) to 11 s (bands at 65 k-points) on 4 vCPUs (Intel Xeon), summing to 34 s.", "Our DFT code, r²SCAN single point with band energies (5 atoms, 75 k-points, bands at 9 k-points): 20 s on 4 vCPUs (Intel Xeon).", "Our DFT code, r²SCAN+SOC single point with band energies (5 atoms, 75 k-points, bands at 9 k-points, with a search for the band edges over many further k-points): 33 s on 4 vCPUs (Intel Xeon).", "Together these used 8.9 vCPU-minutes."]}}